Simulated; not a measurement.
{"material": "amorphous SiO₂/largely crystalline HfO₂ with an oxide layer of 50% Ce and 50% W", "family": "dipole layers between amorphous silica and largely crystalline hafnia", "design": {"dopant": "Ce", "codopant": "W", "share": 50}, "added_cations_1e14_per_cm2": {"Ce": 3.63, "W": 3.63}, "method": "Learned potentials made this structure. NEP89 quenched the two films, and PET-MAD relaxed them, and then, with every mass set to 25 u, melted the middle of the stack at 5000 K, held it at 3200 K for 4.5 ps, cooled it to 1400 K in 9 ps and then to 100 K, and relaxed it. r²SCAN at 500 eV (PAW, Γ point, dipole correction) then relaxed it for up to 12 steps, towards 0.12 eV/Å. Atoms tagged 0 stayed where the potentials put them, and those tagged 2 moved as one body. The undoped stacks' and crystalline oxides' values were calculated beforehand in the DFT code, with the same PAW files. A threshold shift is the vacuum step of a blank, which is the same stack with a layer of HfO₂, less this stack's.", "check_against_measurements": "This method missed its check: for six elements, differences between mean shifts were 0.32 V off, where 0.25 was allowed and predicting no change gives 0.44. That supports a large change's direction, and not its size. The other quantities are unchecked. No measured shift was compared for Ce. No measured shift was compared for W.", "limits": "There is no silicon channel, gate metal or fixed charge, and the layer was put at the interface by hand. The potentials have no explicit long-range electrostatics. PET-MAD's energies favour large dipoles more than r²SCAN's do, so it probably exaggerates differences between layers. The slab's free faces can set its gap. The melt's height is fixed by an assumed volume for each oxide, which the added thickness mostly repeats.", "note": "This is one small glass. Its step scatters from glass to glass by 0.6 to 1.2 V, depending on the layer, so only the mean of many is a prediction. A state's shares are as the DFT code divides it among the atoms, and another division would give other shares.", "zero_of_the_shifts": "The blank only adds HfO₂ to HfO₂, which should shift nothing, yet its vacuum step lies 0.26 ± 0.05 V from that of the stack with no layer, for an unknown cause. So the zero of these shifts is unsure by about that much, and those from the blank were mostly more negative than the measured ones.", "threshold_shift_of_all_cells_V": {"mean": -0.465, "standard_error": 0.059, "cells": 124, "mean_from_the_stack_with_no_layer": -0.196}, "r2SCAN": {"vacuum_step_hafnia_less_silica_eV": -0.636, "slab_gap_eV": 1.299, "highest_filled_state_shares": {"O": 0.94, "Si": 0.0, "Hf": 0.05, "W": 0.0, "Ce": 0.02}, "lowest_empty_state_shares": {"O": 0.03, "Si": 0.0, "Hf": 0.0, "W": 0.0, "Ce": 0.97}, "threshold_shift_V": 0.182, "largest_force_left_eV_per_angstrom": 0.079, "dopants": {"Ce": {"effective_coordination_number": 4.57, "oxygen_bond_angstrom": 2.224, "share_of_its_oxygens_on_Si": 0.12, "share_of_its_oxygens_on_Hf": 0.75}, "W": {"effective_coordination_number": 4.81, "oxygen_bond_angstrom": 1.848, "share_of_its_oxygens_on_Si": 0.55, "share_of_its_oxygens_on_Hf": 0.2}}, "Si_O_Si_bridges": 41, "oxygens_on_one_Si": 14, "O_O_bonds": 0}, "structure_from_the_learned_potentials": {"cell_angstrom": [10.5, 10.5, 30.0], "elements": "O O Si Si Si O O O Si O O Si O O Si O Si O Si Si O O O O O Si O Si O O O O Si O Si Si O O Si O O O O Si O O O O O O Si O O Si O O O O O O Si O Si O Si Si O O O Si Si O O O O O O O Hf O O Hf O Hf O Hf Hf O Hf O Hf Hf O O Hf O O O Hf O O O O O O Hf O O Hf O O Hf O O Hf O Hf O Hf O Hf Hf Hf O Hf O Hf O O O Hf O O O O O O O O O Hf O O Hf O O W O O O Ce O Ce O O O O Ce O O O O O O W O O W O W Ce O", "tags": "1110001110011001101110100001111000000010001001111010111100111110101110002211112111212211122112112221222112211121111121111221221112121211221111121111111111111111111111111111", "positions_angstrom": [[5.517, 2.093, 12.548], [0.19, 1.032, 9.623], [1.132, 6.438, 10.956], [5.177, 0.056, 6.77], [10.236, 8.836, 7.156], [8.065, 0.122, 8.47], [7.361, 7.718, 13.601], [1.406, 9.751, 11.738], [6.48, 0.929, 12.018], [1.141, 4.42, 7.55], [4.697, 5.555, 5.59], [1.822, 3.499, 11.584], [7.933, 1.605, 11.712], [2.021, 5.082, 5.185], [1.091, 3.98, 5.984], [2.355, 7.382, 11.438], [3.179, 4.601, 16.581], [6.965, 6.523, 6.733], [9.461, 10.416, 9.459], [4.89, 4.893, 9.408], [1.122, 6.317, 9.336], [5.476, 10.496, 8.333], [7.871, 6.964, 9.104], [4.266, 1.364, 6.371], [8.49, 2.088, 6.741], [3.159, 6.142, 5.716], [2.283, 10.496, 5.4], [4.548, 0.017, 9.726], [1.382, 5.029, 11.666], [3.3, 3.395, 12.206], [5.458, 6.293, 9.952], [9.384, 10.019, 6.36], [2.674, 8.983, 5.914], [4.204, 9.258, 6.491], [2.622, 1.268, 6.384], [8.585, 3.684, 6.397], [8.774, 4.814, 7.577], [2.877, 6.382, 7.303], [1.802, 1.462, 9.454], [6.706, 0.15, 6.164], [2.934, 7.616, 5.032], [1.292, 8.655, 6.745], [1.683, 2.962, 10.052], [8.154, 0.487, 6.892], [1.854, 2.555, 5.805], [6.26, 8.176, 11.345], [3.282, 4.86, 9.275], [5.379, 2.924, 15.128], [8.891, 2.85, 14.175], [9.471, 7.399, 6.964], [4.901, 3.492, 12.082], [7.084, 4.106, 5.806], [7.733, 6.166, 11.561], [10.322, 9.808, 12.25], [5.77, 0.317, 10.722], [3.648, 9.167, 10.023], [10.009, 3.853, 5.551], [5.543, 4.683, 7.954], [10.202, 8.279, 17.751], [10.181, 6.974, 11.359], [6.862, 6.935, 10.416], [5.498, 4.583, 13.137], [2.824, 8.922, 11.434], [2.164, 1.002, 7.943], [5.554, 4.496, 14.757], [2.068, 5.464, 8.366], [6.604, 10.296, 13.174], [3.31, 1.08, 10.058], [5.304, 3.795, 10.532], [8.352, 6.4, 7.596], [6.032, 5.204, 6.48], [10.206, 9.215, 8.737], [9.399, 3.279, 23.324], [1.893, 10.14, 22.705], [8.815, 2.244, 17.182], [1.584, 4.833, 16.486], [1.768, 1.457, 18.005], [0.786, 5.546, 19.273], [3.335, 8.54, 23.153], [3.519, 0.488, 15.682], [2.001, 7.619, 18.935], [0.486, 0.088, 21.013], [9.977, 8.624, 24.968], [5.981, 3.697, 22.142], [1.924, 1.545, 24.63], [3.104, 1.504, 22.967], [7.595, 5.846, 17.255], [5.015, 5.558, 22.025], [4.252, 7.46, 15.889], [4.153, 3.322, 23.12], [8.71, 1.361, 23.119], [3.743, 8.545, 19.416], [5.403, 9.311, 20.355], [6.834, 4.696, 23.864], [5.885, 10.392, 22.046], [10.257, 0.015, 19.12], [9.79, 6.974, 23.082], [7.236, 7.687, 24.895], [5.961, 6.56, 23.943], [7.805, 9.051, 21.212], [9.904, 10.115, 22.828], [1.528, 3.496, 22.83], [2.004, 8.592, 24.784], [6.829, 1.802, 22.175], [2.282, 7.568, 16.262], [0.65, 6.866, 24.543], [1.747, 6.756, 22.845], [5.318, 3.504, 20.218], [0.824, 6.521, 17.502], [2.57, 5.221, 21.123], [1.916, 4.971, 24.853], [8.92, 8.9, 19.289], [9.472, 1.476, 21.251], [9.236, 3.922, 11.578], [3.291, 1.597, 19.572], [10.151, 3.151, 19.287], [8.743, 5.184, 23.084], [7.252, 4.308, 18.428], [0.971, 3.803, 20.702], [5.333, 9.033, 15.038], [1.126, 6.899, 20.816], [3.047, 5.116, 23.144], [0.535, 3.328, 24.524], [9.516, 5.749, 17.002], [8.406, 8.483, 23.49], [9.919, 1.363, 24.812], [6.479, 7.524, 20.786], [10.482, 8.53, 20.725], [1.772, 1.74, 21.12], [7.403, 10.277, 23.488], [4.105, 4.98, 19.799], [9.94, 5.154, 24.865], [6.294, 0.768, 16.14], [5.42, 8.332, 22.706], [7.438, 6.786, 22.458], [2.934, 8.078, 21.27], [3.965, 6.707, 24.205], [4.331, 10.464, 23.391], [4.715, 1.438, 18.115], [4.925, 6.839, 19.651], [6.429, 9.34, 16.952], [8.129, 9.383, 15.861], [7.476, 9.992, 18.491], [0.711, 10.213, 24.418], [2.659, 3.497, 19.391], [6.185, 7.296, 16.806], [5.67, 8.525, 13.186], [0.178, 0.667, 16.116], [4.357, 8.92, 17.497], [9.932, 0.588, 13.162], [0.302, 2.776, 17.186], [7.783, 4.207, 21.347], [1.276, 9.892, 17.487], [6.807, 5.074, 15.54], [3.309, 3.012, 16.528], [4.002, 9.244, 12.52], [9.882, 8.576, 13.222], [8.042, 2.816, 19.543], [4.128, 5.236, 15.359], [0.823, 2.585, 12.478], [2.496, 10.191, 19.576], [4.715, 7.12, 13.802], [4.364, 1.172, 21.24], [7.747, 7.17, 19.181], [4.643, 1.633, 16.294], [9.434, 5.818, 13.889], [3.848, 5.4, 17.806], [8.908, 6.986, 12.793], [9.26, 9.871, 10.976], [9.414, 2.509, 12.522], [8.623, 0.732, 15.331], [10.34, 5.203, 21.55]]}, "structure_after_r2SCAN": {"cell_angstrom": [10.5, 10.5, 30.0], "elements": "O O Si Si Si O O O Si O O Si O O Si O Si O Si Si O O O O O Si O Si O O O O Si O Si Si O O Si O O O O Si O O O O O O Si O O Si O O O O O O Si O Si O Si Si O O O Si Si O O O O O O O Hf O O Hf O Hf O Hf Hf O Hf O Hf Hf O O Hf O O O Hf O O O O O O Hf O O Hf O O Hf O O Hf O Hf O Hf O Hf Hf Hf O Hf O Hf O O O Hf O O O O O O O O O Hf O O Hf O O W O O O Ce O Ce O O O O Ce O O O O O O W O O W O W Ce O", "tags": "1110001110011001101110100001111000000010001001111010111100111110101110002211112111212211122112112221222112211121111121111221221112121211221111121111111111111111111111111111", "positions_angstrom": [[5.456, 1.987, 12.502], [0.186, 1.025, 9.638], [1.151, 6.445, 10.937], [5.177, 0.056, 6.77], [10.236, 8.836, 7.156], [8.065, 0.122, 8.47], [7.409, 7.678, 13.571], [1.428, 9.721, 11.692], [6.492, 0.879, 11.98], [1.141, 4.42, 7.55], [4.697, 5.555, 5.59], [1.823, 3.503, 11.592], [7.92, 1.585, 11.645], [2.021, 5.082, 5.185], [1.091, 3.98, 5.984], [2.397, 7.354, 11.422], [3.334, 4.467, 16.406], [6.965, 6.523, 6.733], [9.454, 10.41, 9.453], [4.886, 4.834, 9.406], [1.124, 6.333, 9.319], [5.476, 10.496, 8.333], [7.877, 6.947, 9.093], [4.266, 1.364, 6.371], [8.49, 2.088, 6.741], [3.159, 6.142, 5.716], [2.283, 10.496, 5.4], [4.548, -0.011, 9.715], [1.372, 5.03, 11.635], [3.303, 3.407, 12.217], [5.502, 6.175, 10.031], [9.384, 10.019, 6.36], [2.674, 8.983, 5.914], [4.204, 9.258, 6.491], [2.622, 1.268, 6.384], [8.585, 3.684, 6.397], [8.774, 4.814, 7.577], [2.877, 6.382, 7.303], [1.807, 1.447, 9.461], [6.706, 0.15, 6.164], [2.934, 7.616, 5.032], [1.292, 8.655, 6.745], [1.695, 2.94, 10.068], [8.154, 0.487, 6.892], [1.854, 2.555, 5.805], [6.315, 8.14, 11.296], [3.276, 4.856, 9.274], [5.636, 2.887, 15.031], [8.832, 2.782, 14.092], [9.471, 7.399, 6.964], [4.9, 3.403, 12.01], [7.084, 4.106, 5.806], [7.81, 6.13, 11.545], [10.349, 9.776, 12.194], [5.782, 0.243, 10.699], [3.652, 9.133, 9.978], [10.009, 3.853, 5.551], [5.543, 4.683, 7.954], [10.38, 8.11, 17.575], [10.222, 7.039, 11.335], [6.901, 6.872, 10.415], [5.609, 4.5, 12.983], [2.854, 8.895, 11.403], [2.164, 1.002, 7.943], [5.725, 4.448, 14.596], [2.068, 5.464, 8.366], [6.676, 10.248, 13.123], [3.31, 1.046, 10.065], [5.263, 3.645, 10.443], [8.352, 6.4, 7.596], [6.032, 5.204, 6.48], [10.206, 9.215, 8.737], [9.656, 3.074, 23.115], [2.15, 9.935, 22.496], [9.039, 2.085, 17.018], [1.735, 4.649, 16.285], [2.035, 1.205, 17.781], [1.013, 5.334, 19.075], [3.593, 8.335, 22.945], [3.764, 0.468, 15.326], [2.157, 7.461, 18.742], [0.752, -0.118, 20.811], [10.235, 8.418, 24.76], [6.232, 3.481, 21.938], [2.181, 1.34, 24.421], [3.362, 1.298, 22.758], [7.751, 5.779, 17.096], [5.282, 5.364, 21.798], [4.382, 7.332, 15.775], [4.41, 3.117, 22.911], [8.968, 1.156, 22.911], [3.92, 8.334, 19.264], [5.602, 9.099, 20.144], [7.092, 4.491, 23.656], [6.145, 10.189, 21.836], [10.479, -0.174, 18.927], [10.047, 6.768, 22.874], [7.494, 7.481, 24.686], [6.218, 6.355, 23.735], [7.995, 8.866, 21.014], [10.161, 9.91, 22.62], [1.786, 3.29, 22.622], [2.262, 8.386, 24.575], [7.086, 1.6, 21.96], [2.397, 7.444, 16.099], [0.908, 6.661, 24.335], [2.005, 6.55, 22.636], [5.575, 3.312, 20.012], [0.985, 6.323, 17.327], [2.814, 5.021, 20.908], [2.174, 4.766, 24.644], [9.104, 8.75, 19.128], [9.756, 1.294, 21.06], [9.232, 3.902, 11.493], [3.522, 1.373, 19.374], [10.404, 2.946, 19.071], [9.001, 4.978, 22.876], [7.399, 4.184, 18.177], [1.227, 3.586, 20.507], [5.435, 8.939, 14.965], [1.315, 6.688, 20.638], [3.305, 4.911, 22.936], [0.793, 3.123, 24.316], [9.66, 5.635, 16.841], [8.664, 8.278, 23.281], [10.177, 1.158, 24.603], [6.663, 7.312, 20.605], [10.677, 8.324, 20.53], [2.021, 1.554, 20.92], [7.661, 10.071, 23.279], [4.336, 4.771, 19.592], [10.197, 4.949, 24.656], [6.514, 0.664, 15.963], [5.678, 8.126, 22.498], [7.692, 6.582, 22.242], [3.153, 7.854, 21.084], [4.223, 6.502, 23.996], [4.589, 10.259, 23.183], [4.915, 1.18, 17.898], [5.122, 6.644, 19.452], [6.509, 9.274, 16.888], [8.211, 9.209, 15.79], [7.672, 9.896, 18.362], [0.969, 10.008, 24.209], [2.902, 3.278, 19.18], [6.281, 7.226, 16.745], [5.713, 8.485, 13.122], [0.337, 0.47, 15.961], [4.402, 8.832, 17.337], [9.977, 0.592, 13.06], [0.578, 2.517, 17.002], [8.032, 3.994, 21.099], [1.479, 9.615, 17.321], [6.955, 5.116, 15.329], [3.517, 2.886, 16.418], [4.032, 9.22, 12.486], [9.905, 8.6, 13.233], [8.268, 2.679, 19.289], [4.278, 5.121, 15.204], [0.816, 2.629, 12.512], [2.671, 9.988, 19.461], [4.787, 7.04, 13.674], [4.626, 0.983, 21.03], [7.939, 7.021, 18.977], [4.86, 1.539, 16.084], [9.536, 5.808, 13.845], [3.95, 5.305, 17.634], [8.961, 6.979, 12.776], [9.257, 9.824, 10.954], [9.405, 2.5, 12.449], [8.77, 0.529, 15.201], [10.582, 4.989, 21.343]]}, "run_times": ["melt and quench of 2 cells with the learned potential PET-MAD, 64 runs (172 atoms): 3,196 to 5,453 s each on 4 vCPUs (AMD EPYC).", "r²SCAN relaxation, 128 runs (172 atoms): 432 to 8,788 s each on 16 vCPUs (AMD EPYC, Intel Xeon).", "HSE06 single point, 4 runs (172 atoms): 599 to 1,943 s each on 16 vCPUs (AMD EPYC, Intel Xeon)."]}